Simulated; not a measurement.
{"formula": "K3SrPu2O9", "space_group": "Cm", "property": "relaxed structure and formation energy", "method": {"name": "r²SCAN", "program": "dft", "known_error": "On compounds of Pa to Cm in our tests, with or without rVV10, it missed over 50 measured formation enthalpies by 0.07 to 0.08 eV per atom and 147 volumes by 2.2% on average."}, "notes": ["A learned potential took the relaxation's first steps, and DFT finished it. No distortion of lower symmetry was looked for, except any that an order of spins or orbitals brings, so the crystal may be unstable against one.", "The values with spin–orbit coupling rest on a further run, with no atom moved and the spins started along c. All the others leave it out. With Pa to Cm we haven't tested the coupling's effect on the formation energy against measurement, and it can differ much between functionals and between programs.", "The hull is built from a list of measured and predicted phases of these elements, in the same method. Most of those were relaxed by a learned potential and then loosely by DFT, which in a few left the potential's cell as it was.", "In our tests the cohesive energies of Th to Cm missed by up to 1 eV per atom.", "The density takes Pu's mass number as 244.", "A label such as K1 counts that element's sites, in the structure's order.", "The formation energy is relative to bcc K, fcc Sr (ferromagnetic in r²SCAN, unlike the real metal; the moments lower that metal by about 8 meV per Sr atom), distorted δ-Pu (not its usual form, antiferromagnetic in r²SCAN, unlike the real metal) and O₂ molecules.", "Our list of phases has no other structure of this formula, so none was compared.", "A partly filled 5f shell has several states in r²SCAN, and a calculation can end in one that is up to 0.1 eV per atom above the lowest, with another gap and another ranking of the magnetic orders. An order of the 5f electrons can distort a crystal far more here than it really does: in our tests it strained a cubic one by 3.5%.", "The moments on plutonium are the spins alone, without the orbital moment, which opposes the spin and is usually as large or larger. The real moments on plutonium, and their order, may be quite different, or they may vanish.", "Plutonium has no stable isotope, so this crystal is radioactive.", "With spin–orbit coupling a gap in r²SCAN is usually too narrow, so it needn't be nearer the real one than the gap without.", "r²SCAN can choose the wrong magnetic order, or give one to a crystal that really has none."], "caution": "Some of these results are doubtful; see the notes after them.", "structure": {"cell": {"a": 10.622, "b": 6.103, "c": 7.528, "beta": 90.05}, "sites": [["K", "2a", 0, 0, 0], ["K", "2a", 0.331, 0, 0.6551], ["K", "2a", 0.664, 0, 0.3221], ["Sr", "2a", 0.3327, 0, 0.1594], ["Pu", "2a", 0.0005, 0, 0.5003], ["Pu", "2a", 0.665, 0, 0.8155], ["O", "2a", 0.1636, 0, 0.3666], ["O", "2a", 0.5294, 0, 0.9819], ["O", "2a", 0.8049, 0, 0.643], ["O", "4b", 0.0692, 0.2507, 0.6715], ["O", "4b", 0.2511, 0.2734, 0.9542], ["O", "4b", 0.4346, 0.2735, 0.3451]], "relaxed_in": "r²SCAN", "before_relaxation": {"source": "a calculated one from the Alexandria database", "space_group": "P-3m1", "cell": {"a": 6.169, "c": 7.632}, "sites": [["K", "1a", 0, 0, 0], ["K", "2d", "1/3", "2/3", 0.3371], ["Sr", "1b", 0, 0, 0.5], ["Pu", "2d", "1/3", "2/3", 0.8438], ["O", "3e", 0.5, 0, 0], ["O", "6i", 0.1828, 0.8172, 0.6944]]}}, "values": {"formation_energy_eV_per_atom": -2.521, "energy_above_hull_meV_per_atom": 40, "cohesive_energy_eV_per_atom": 4.95, "band_gap_eV": 0.62, "gap_is_direct": false, "least_direct_gap_eV": 0.77, "density_g_per_cm3": 5.7, "volume_Å3_per_atom": 16.27, "magnetic_order": "ferrimagnetic", "kind_of_order_is_decided_in_this_method": false, "net_moment_μB_per_formula_unit": 1.0, "formation_energy_with_spin_orbit_eV_per_atom": -2.594, "band_gap_with_spin_orbit_eV": 0.5, "dimensions_of_bonding": 3, "is_polar": true, "nearest_neighbours_Å": {"Pu–O": 1.91, "Sr–O": 2.38, "K–O": 2.81}, "neighbours": {"K1 and K3": "12 O at 2.84 to 3.39 Å [KO₁₂ cuboctahedron]", "K2": "12 O at 2.81 to 3.24 Å [KO₁₂ cuboctahedron]", "Sr": "6 O (1 at 2.38, 4 at 2.43 and 1 at 2.48 Å) [SrO₆ octahedron, angles 86 to 98°]", "Pu1": "6 O at 1.94 to 2.34 Å [PuO₆ octahedron, uneven bonds]", "Pu2": "6 O at 1.91 to 2.13 Å [PuO₆ octahedron, uneven bonds]", "O1, O2, O5 and O6": "1 Pu at 1.91 to 2.00 Å, 1 Sr at 2.38 to 2.48 Å and 4 K at 2.81 to 3.26 Å", "O3": "2 Pu at 1.97 and 2.34 Å (166° apart) and 4 K (1 at 2.84, 2 at 3.07 and 1 at 3.39 Å)", "O4": "2 Pu at 2.13 Å (170° apart) and 4 K at 2.95 to 3.20 Å"}, "shortest_distances_of_other_pairs_Å": {"K–Pu": 3.7, "K–Sr": 3.73}, "lowest_mixture_of_other_formulas": [{"formula": "K5Pu3O12", "space_group": "P-62m", "share_of_atoms": 0.667, "formation_energy_eV_per_atom": -2.46, "structure_is_from": "Alexandria"}, {"formula": "KSr2PuO6", "space_group": "P2_1/c", "share_of_atoms": 0.333, "formation_energy_eV_per_atom": -2.764, "structure_is_from": "Alexandria"}], "energy_above_that_mixture_meV_per_atom": 40}, "notes_on_the_results": {"notes": ["The crystal's relaxation began in space group P-3m1 with 15 atoms in the primitive cell, and didn't keep that symmetry.", "Through its 6 O, Sr shares corners with 6 Pu. Through its 6 O, each Pu shares corners with 3 Sr and 3 Pu (Pu–O–Pu 166 to 170°). That count leaves out K.", "The magnetic order is undecided, since the lowest states are too close to rank with confidence.", "The starting structure's symmetry leaves electrons in a partly filled degenerate level, so strains that split it were tried too, and led to this state.", "Spin–orbit coupling, which the search of orders leaves out, splits an f shell's levels by itself, so the real crystal may gain nothing by distorting.", "The band gap is indirect, from the zone-boundary point k = (0.5, 0.5, 0) to Γ. Both edges of the gap belong to the majority spin. The least direct gap within one spin lies at Γ. r²SCAN puts the filled 5f levels of plutonium too high and the empty ones too low, so the real gap may be much wider than r²SCAN's, as it was by 1.5 to 2 eV in our tests of three dioxides. Here k is in the reciprocal axes of the conventional cell.", "Spin–orbit coupling changes the gap by at most a third, and on average narrows the direct gaps by under a third of the least one, so the bands are taken not to be inverted by it."]}, "run_times": {"relaxation_and_ground_state": ["The learned potential PET-OMat, first guess at the structure, which DFT may not use (15 atoms): 8 s on 4 vCPUs (Intel Xeon).", "r²SCAN single point, 14 runs (15 atoms): from 11 s (100 k-points, light settings) to 94 s (4×4×4 k-mesh, spin-polarised, light settings) on 4 vCPUs (Intel Xeon), summing to 13 min.", "r²SCAN single point, 35 runs (spin-polarised): from 10 s (30 atoms, 50 k-points, light settings) to 4.0 min (30 atoms, 72 k-points, light settings) on 16 vCPUs, summing to 36 min.", "r²SCAN relaxation, 5 runs (spin-polarised): from 86 s (15 atoms, 144 k-points, 4 steps) to 4.7 min (15 atoms, 90 k-points, 22 steps) on 16 vCPUs, summing to 13 min.", "r²SCAN single point with band energies, 3 runs (15 atoms, spin-polarised): from 20 s (48 k-points, bands at 16 k-points) to 76 s (144 k-points, bands at 155 k-points) on 16 vCPUs (Intel Xeon), summing to 2.5 min.", "r²SCAN+SOC single point with band energies, 2 runs (15 atoms, 48 k-points): 3.0 min (bands at 16 k-points) and 12 min (with a search for the band edges over many further k-points) on 16 vCPUs (Intel Xeon).", "Together these used 19 vCPU-hours."]}}